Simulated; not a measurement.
{"molecule": "Si(nBu)F3", "what": "The cross section and rate for the ionisation of butyltrifluorosilane by electrons, with its polarisability, in the gas", "formula": "C4H9F3Si", "ligands": {"nBu": "butyl"}, "about": "Each species is calculated as one molecule in vacuum, in its lowest form found. Molecules are chosen to fill series, and some have never been made.", "series": ["The ions of SiF3X, in the gas", "The ions of Si(nBu)X3, in the gas"], "method": {"structure": "The lowest form found of the neutral, a singlet, from starts that the learned potential OrbMol-v2 proposed. It was relaxed in ωB97X-D3(BJ), in PySCF.", "cross_section": "The binary-encounter-Bethe (BEB) model of Kim and Rudd (Phys. Rev. A 50, 3954), a formula with no fitted constant, on the binding and kinetic energies of Hartree–Fock orbitals from PySCF 2.15.1. Those are in def2-TZVP. The level with the largest share (98%) of the orbital that ωB97X-D3(BJ)'s ion lacks is moved to ωB97M-V's vertical ionisation energy, as is any that lies above that, and the others keep Hartree–Fock's energies, which are often too deep. The rates depend strongly on those levels, so they're rougher than the peak. It's the total over all the ions that a collision gives, but leaves out excitation followed by autoionisation. Orbitals of like energies are listed together. Atoms beyond Ne have that basis uncontracted, and SBKJC core potentials, after Huo and Kim (Chem. Phys. Lett. 319, 576). Ionisation from those cores is left out.", "on_G₀W₀'s_levels": "The same sum, on ωB97X-D3(BJ)'s orbitals in that basis, with their binding energies from PySCF's G₀W₀ (density-fitted, by analytic continuation), and with no level moved. Each estimates a band of the photoelectron spectrum, without spin–orbit coupling, though beyond about 20 eV a real band often breaks up into satellites. Levels that DFT puts deeper than 40 eV only keep DFT's energies, and are marked so. A level's make-up is Löwdin's, in the free atoms' orbitals.", "dipole_and_polarisability": "ωB97M-V without its VV10 term, in PySCF, with all electrons in x2c-TZVPPall and diffuse functions. The polarisability is the electronic part alone, from the dipole in small static fields."}, "checks_against_measurements": ["On 13 measured peak cross sections of main-group molecules (etchants, CO2 and halides of Si, Ga, Ge and Sn), BEB on Hartree–Fock's levels is off by a mean of 1.54 Å² (20.6%), and it misses the limits that were set beforehand (20% in values, 50% in their differences, and 85% of those with the right sign). Its mean signed error is -9.8%, and its largest is 3.71 Å². Its differences between related molecules are 38% off, and 10 of the 11 that are clearly not zero have the right sign. On those 13, BEB on G₀W₀'s levels is off by 22.7%, and misses the limits too. On 7 more (alcohols, oxides of nitrogen and C2H2), which are too few to judge, the two are off by 12.5% and 20.6%, or 16.1% and 19.5% with a rough value for SiMe4.", "The rates, and the cross sections away from the peak, aren't checked.", "On 240 measured photoelectron bands up to 20 eV, of 50 small closed-shell molecules with no metal (matched in order), G₀W₀ is off by a mean of 0.24 eV (1.6%) and at most 1.0 eV, which passes the limit of 3% that was set beforehand. On 58 measured first bands of closed shells, many with heavy atoms, G₀W₀ is off by a mean of 0.15 eV (1.3%) and at most 0.5 eV, which passes the limit of 3% that was set beforehand. Radicals' aren't checked.", "On 16 measured polarisabilities (of hydrides, halides, three metallocenes and OsO4), ωB97M-V is off by a mean of 0.31 Å³ (3.6%), which passes the limit of 6% that was set beforehand, as do its trends. It had no case like this one, so this counts as unchecked."], "vertical_ionisation_energy_eV": {"ωB97M-V": 11.38, "PBE0-D3(BJ)": 11.06, "r²SCAN-D4": 10.76, "B2GP-PLYP-D3(BJ)": 11.33, "CCSD(T)": 11.53}, "Hartree–Fock_orbitals_[binding_eV,kinetic_eV,electrons]": [[12.5, 37.5, 2, "moved to the ionisation energy"], [13.0, 28.1, 2], [13.3, 33.3, 2], [14.0, 28.5, 2], [14.3, 31.7, 2], [15.6, 35.6, 2], [16.1, 28.3, 4], [17.5, 87.3, 2], [17.7, 46.2, 2], [18.0, 84.3, 2], [18.2, 64.3, 2], [18.7, 80.1, 4], [19.3, 71.2, 2], [20.1, 76.7, 4], [22.0, 49.8, 4], [24.1, 36.7, 2], [27.2, 34.9, 2], [29.6, 34.3, 2], [43.8, 102.5, 6], [305.7, 435.9, 8], [715.8, 1013.4, 6]], "BEB_cross_section_Å²": {"12 eV": 0.0537, "15 eV": 0.68, "20 eV": 3.05, "30 eV": 7.95, "50 eV": 12.8, "70 eV": 14.3, "100 eV": 14.6, "200 eV": 12.3, "500 eV": 7.61, "1000 eV": 4.72}, "its_peak": {"eV": 90, "Å²": 14.6}, "BEB_rate_coefficient_for_Maxwellian_electrons_m³_per_s": {"kT = 2 eV": {"value": 1e-16, "with_the_methods'_highest_and_lowest_ionisation_energies": [9.8e-17, 1.2e-16]}, "kT = 3 eV": {"value": 1.2e-15, "with_the_methods'_highest_and_lowest_ionisation_energies": [1.2e-15, 1.4e-15]}, "kT = 5 eV": {"value": 1.1e-14, "with_the_methods'_highest_and_lowest_ionisation_energies": [1.1e-14, 1.2e-14]}, "kT = 10 eV": {"value": 7.6e-14, "with_the_methods'_highest_and_lowest_ionisation_energies": [7.5e-14, 7.8e-14]}}, "on_G₀W₀'s_levels": {"G₀W₀_levels_[binding_eV,kinetic_eV,electrons,make-up]": [[11.7, 40.3, 2, "71% C 2p"], [12.4, 28.7, 2, "52% H 1s, 46% C 2p"], [12.6, 34.2, 2, "69% C 2p, 27% H 1s"], [13.3, 29.6, 2, "54% C 2p, 43% H 1s"], [13.5, 35.1, 2, "60% C 2p, 28% H 1s"], [14.5, 40.8, 2, "68% C 2p"], [15.3, 62.2, 4, "55% F 2p, 29% C 2p"], [15.3, 73.9, 2, "74% F 2p"], [15.8, 55.6, 2, "47% F 2p, 40% C 2p"], [15.8, 64.5, 2, "63% F 2p, 23% C 2p"], [16.6, 80.6, 4, "96% F 2p"], [16.8, 30.0, 2, "60% C 2p, 24% H 1s"], [17.3, 64.2, 2, "71% F 2p"], [18.1, 74.9, 4, "84% F 2p"], [19.9, 33.4, 2, "34% H 1s, 33% C 2p"], [19.9, 66.0, 2, "69% F 2p"], [21.5, 37.1, 2, "41% C 2s, 28% H 1s"], [23.9, 35.8, 2, "54% C 2s, 24% H 1s"], [25.8, 35.0, 2, "65% C 2s, 23% H 1s"], [37.6, 105.7, 4, "88% F 2s"], [38.4, 96.9, 2, "82% F 2s"], [279.8, 435.5, 8, "99% C 1s", "DFT's"], [674.0, 1012.8, 6, "100% F 1s", "DFT's"]], "BEB_cross_section_Å²": {"12 eV": 0.0205, "15 eV": 0.889, "20 eV": 3.91, "30 eV": 9.44, "50 eV": 14.6, "70 eV": 16.2, "100 eV": 16.4, "200 eV": 13.7, "500 eV": 8.43, "1000 eV": 5.21}, "its_peak": {"eV": 88, "Å²": 16.5}, "BEB_rate_coefficient_for_Maxwellian_electrons_m³_per_s": {"kT = 2 eV": 1.3e-16, "kT = 3 eV": 1.6e-15, "kT = 5 eV": 1.4e-14, "kT = 10 eV": 9e-14}, "agreement": "Its first level, at 11.73 eV, is 3% above ωB97M-V's vertical ionisation energy. Its peak is 13% above that on Hartree–Fock's levels, and its rate at kT = 3 eV is 26% above theirs."}, "in_ωB97M-V": {"dipole_moment_D": 2.72, "mean_polarisability_Å³": 10.9}, "atoms_in_ωB97X-D3(BJ)_Å": "Si 0.000 0.000 0.000; C -2.136 4.427 2.156; C -1.129 3.897 1.137; C -1.081 2.368 1.086; C -0.068 1.832 0.061; H -2.150 5.528 2.174; H -1.893 4.078 3.173; H -3.157 4.082 1.922; H -1.374 4.283 0.132; H -0.120 4.281 1.373; H -0.834 1.979 2.089; H -2.087 1.981 0.849; H 0.947 2.203 0.288; H -0.309 2.199 -0.952; F 0.409 -0.618 1.403; F 1.051 -0.522 -1.066; F -1.406 -0.627 -0.384", "run_times": ["ωB97X-D3(BJ) relaxations of a neutral species, with its vibrations, and its single points in four functionals and with spin–orbit coupling, and its ions at that structure, its Hartree–Fock orbitals and its dipole in small fields, in PySCF (17 atoms): 726 s on 8 vCPUs (AMD EPYC).", "ωB97X-D3(BJ) single points of a neutral and its cation, with the neutral's Hartree–Fock orbitals and G0W0 levels, in PySCF (17 atoms): 98 s on 8 vCPUs (Intel Xeon)."]}